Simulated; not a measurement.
{"formula": "Bi2MgO4", "space_group": "C2/m", "property": "surface energy and band edges", "of": {"face": "(2 0 -1)", "termination": "Bi, with O at 0.11 Å beneath it as cut"}, "method": {"name": "r²SCAN on a slab, with HSE06 for the band edges that are marked so", "program": "dft", "known_error": "In our tests on ten faces, ionisation energies were on average 0.4 eV off in HSE06 and 0.8 in r²SCAN, and up to 1.1 and 1.7 too low (MgO), and seven faces' affinities 0.3 and 0.4 eV off on average, and up to 0.9 and 1.2; the surface energy is untested."}, "notes": ["The cut breaks 18.3 Bi–O (2.63 Å) bonds per nm², for the two new faces together.", "The slab is bare and stoichiometric. A learned potential (PET-OMat) chose its cut and starting positions, from which r²SCAN relaxed it, with its middle held. A reconstruction may have been missed."], "caution": "The crystal's structure or ground state is in some doubt; see the notes after the results.", "structure": {"cell": {"a": 10.306, "b": 3.365, "c": 6.701, "beta": 115.17}, "sites": [["Bi", "4i", 0.2051, 0, 0.2265], ["Mg", "2c", 0, 0, 0.5], ["O", "4i", 0.1679, 0, 0.8056], ["O", "4i", 0.3779, 0, 0.5502]], "relaxed_in": "r²SCAN", "starting_structure": "a calculated one from the Materials Project", "slab": {"atoms": 35, "thickness_A": 24.1, "surface_cell": {"a": 3.37, "b": 6.7, "gamma": 75.5}}}, "values": {"surface_energy_J_per_m2": 0.55, "ionisation_energy_eV": 5.36, "electron_affinity_eV": 2.79, "ionisation_energy_hse06_eV": 5.76, "electron_affinity_hse06_eV": 2.53, "gap_at_face_eV": 2.57, "tensile_surface_stress_averaged_over_directions_N_per_m": -0.4, "outer_atoms_move_out_from_slab_middle_A": {"Bi": -0.18}}, "ground_state": {"method": "r²SCAN", "program": "dft", "energy_above_hull_meV_per_atom": 49, "magnetic_order": "none"}, "notes_on_the_results": {"notes": ["The values leave out spin–orbit coupling, which takes the crystal's gap from 2.57 to 2.49 eV, and can move both band edges.", "The remaining notes are on the crystal's structure and ground state.", "The crystal's relaxation began in space group C2/m with 14 atoms in the primitive cell, and ended within 0.03 Å of a smaller cell in that group.", "Another structure of this formula, one built by analogy with a form of MgSb₂O₄, in space group P4_2/mbc, lies 39 meV per atom below the crystal.", "Without spin–orbit coupling, a wide gap in r²SCAN of an oxide of Bi is typically within about 10% of the measured edge of absorption."]}, "run_times": {"this_property": ["The learned potential PET-OMat, first guess at the structure, which DFT may not use (7 atoms): 7 s on 4 vCPUs (Intel Xeon).", "The learned potential PET-OMat, screening and relaxations of candidate slabs, 3 runs (at most 128 atoms): from 33 s (1 face) to 3.0 min (15 faces) on 16 vCPUs (AMD EPYC), summing to 4.6 min.", "r²SCAN relaxation in a fixed cell, 6 runs (cell with vacuum): from 10 s (28 atoms, 15 k-points, 2 steps) to 37 s (56 atoms, 9 k-points, 8 steps) on 16 vCPUs (AMD EPYC), summing to 1.8 min.", "r²SCAN single point, 8 runs: from 7 s (7 atoms, 90 k-points) to 23 s (35 atoms, 4 k-points, cell with vacuum) on 4 vCPUs (AMD EPYC), summing to 2.0 min.", "r²SCAN single point, 4 runs (cell with vacuum): from 12 s (35 atoms, 9 k-points) to 14 s (28 atoms, 36 k-points) on 16 vCPUs (AMD EPYC), summing to 51 s.", "r²SCAN single point with band energies, 3 runs (cell with vacuum): from 19 s (28 atoms, 36 k-points, bands at 47 k-points) to 41 s (56 atoms, 9 k-points, bands at 20 k-points) on 16 vCPUs (AMD EPYC), summing to 89 s.", "r²SCAN single point with band energies, 2 runs (7 atoms, bands at 1 k-point): 6 s (72 k-points) and 7 s (108 k-points) on 4 vCPUs (AMD EPYC).", "HSE06 single point with band energies (7 atoms, 108 k-points, bands at 3 k-points): 15 s on 16 vCPUs (Intel Xeon).", "HSE06 single point, 3 runs (cell with vacuum): from 25 s (21 atoms, 16 k-points) to 28 s (21 atoms, 8 k-points) on 16 vCPUs (AMD EPYC), summing to 79 s.", "Together these used 2.9 vCPU-hours.", "These runs were for 3 cuts of its faces together."]}}